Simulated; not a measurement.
{"fragment": "Al(N(CH3)2)Cl", "formula": "AlC2H6NCl", "face": "RuAl(100)", "about": "Part of a network of reactions for the thermal atomic layer deposition of RuAl on itself. The slab was cut from the crystal at rev-vdW-DF2's lattice (a = 2.993 Å), and is 8.8 Å thick, with its lowest 57% of atoms held and Al outermost. In rev-vdW-DF2 it had the lowest surface energy of 8 endings of 5 low-index faces that aren't polar, each in its smallest cell, at chemical potentials midway between those of the film's equilibria with its two neighbouring solids. In rev-vdW-DF2's tests of this slab with Cl, CO and an adatom, a finer k-mesh than the energies' moved an energy of adsorption by up to 0.02 eV (0.9%), a wider cell (where the site was the same) by 0.02 eV (0.9%), and more held layers by 0.02 eV (1.2%), where the percentages are of those energies' mean size.", "method": "Plane-wave PAW DFT. rev-vdW-DF2 made the structures and vibrations, from starts that learned potentials proposed, and r²SCAN+rVV10, optB88-vdW and RPBE are single points on those structures. optB88-vdW is close kin to rev-vdW-DF2, so their agreement shows little, and RPBE has no dispersion, so it binds large fragments too weakly. A star marks what is adsorbed. Each fragment is alone in its cell on a clean face, where a film that grows is crowded and rough. Energies are electronic, with no zero-point energy unless they say so. The slab is Al48Ru36, with its lowest 48 atoms held, in a cell of 1.07 nm² by 25 Å, with a dipole correction. Its k-mesh is 2×2 shifted for structures and 3×3 for energies, which are extrapolated from a Gaussian smearing of 0.2 eV. Each energy had a search for lower electronic states. rev-vdW-DF2's also tested for a magnet, and the other methods have spin only where it found one. Free molecules and solids were relaxed in rev-vdW-DF2 too, in cells and meshes of their own, and each method has one cutoff for them and the slab. Atoms count as bonded within 1.22 times the sum of their covalent radii plus 0.1 Å, and hollows of different stacking aren't told apart. Wavenumbers are with the slab held still, so by the reduced mass the stretch of a bond to one of its atoms is too low, by up to about half where that atom is much the lighter.", "search": "The learned potential PET-MAD relaxed 112 starts, which were made by docking it at random sites. It then tried 96 changes to the lowest. Another learned potential relaxed 144 more starts. DFT relaxed 5 of the proposed structures.", "known_errors": ["Against 9 binding energies of H, O and small molecules on Ru, Rh and Ir, derived from measurements, the mean absolute error was 0.33 eV (29% of the mean size) in rev-vdW-DF2, 0.49 (43%) in r²SCAN+rVV10, 0.33 (29%) in optB88-vdW and 0.29 (25%) in RPBE. In rev-vdW-DF2, all of them were too strong. RPBE's error is mostly that of NH₃ and two alkanes, which it binds too weakly or not at all. In rev-vdW-DF2, 7 differences between them of over 0.2 eV (0.61 on average) were 25% off, and 100% had the right sign. So rev-vdW-DF2 missed our pass mark (0.2 eV and 25%, with differences under 50% off and 85% right in sign). Trends between faces are barely tested. No measured case had a halogen, a precursor or a large ligand, or was on Mo or a compound.", "In all 26 whole reactions that were checked against tabulated enthalpies (of metal halides, carbonyls and RuO₄), all four methods put the way from the gaseous precursor to the film too far uphill, by a mean 1.6 to 1.9 eV a molecule (47% to 57% of the mean size). Their spread doesn't show this error, and how it's shared among the steps is unknown.", "A random 75 early fragments were searched again, about three times as hard and from another seed. In rev-vdW-DF2 that found a state over 0.1 eV lower (3% of a mean formation energy) in 6 of them, by at most 0.8 eV. The larger ones among them had had about 50 to 65 starts on PET-MAD, where later ones have 112."], "formation_energy_eV": {"reaction": "Al(solid) + 2 CH4(g) + NH3(g) + HCl(g) → Al(N(CH3)2)Cl* + 3 H2(g)", "rev-vdW-DF2": -0.95, "r²SCAN+rVV10": -0.81, "optB88-vdW": -1.24, "RPBE": 0.39, "range": "1.63 eV, 192% of their mean size (0.43 eV without RPBE)", "signs": "differ, but only by RPBE's"}, "in_rev-vdW-DF2": {"bonded": "Al to 4 Al and 1 Ru; N to 1 Al", "bonds_to_the_slab_Å": {"Al1–Ru(s)": [2.41], "Al1–Al(s)": [2.66, 2.81, 2.82, 2.9], "N6–Al(s)": [2.06]}, "own_bonds_Å": {"Al1–N6": 1.94, "C2–N6": 1.48, "N6–C7": 1.48, "Al1–Cl11": 2.16}, "bader_charge_e": 0.19, "bader_charges_e": {"Al1": 1.93, "C2": 0.29, "N6": -1.5, "C7": 0.29, "Cl11": -0.83}, "work_function_eV": {"clean": 3.36, "with_it": 3.47}, "d_band_centre_of_the_bonded_atoms_when_clean_eV": -1.24, "largest_move_of_a_slab_atom_Å": 0.52, "poses_and_their_eV_above_it_on_the_structures_mesh": [["Al to 4 Al and 1 Ru; N to 1 Al", 0.0], ["Al to 4 Al and 1 Ru; N to 1 Al; Cl to 1 Al", 0.08]], "structure_Å": "Al1 0.00 0.00 1.67; C2 0.73 2.47 2.99; H3 0.56 3.57 3.04; H4 1.70 2.31 2.48; H5 0.80 2.08 4.02; N6 -0.36 1.81 2.25; C7 -1.62 2.01 2.99; H8 -1.87 3.09 3.04; H9 -1.53 1.63 4.02; H10 -2.45 1.49 2.48; Cl11 0.23 -1.30 3.38; Ru(s) 0.02 -0.10 -0.74; Al(s) -2.24 -0.56 0.05; Al(s) -0.43 2.19 0.23; Al(s) 2.28 0.35 0.05; Al(s) 0.46 -2.35 0.04"}, "run_times": ["a search for a fragment's poses with the learned potential PET-MAD (95 atoms): 505 s on 16 vCPUs (Intel Xeon).", "relaxations with a learned potential, and not DFT (95 atoms): 27 s on one shared H100.", "rev-vdW-DF2 relaxation of a slab, 6 runs (84 to 95 atoms): 28 to 139 s each on 16 vCPUs (AMD EPYC, Intel Xeon).", "rev-vdW-DF2 single point on a slab, with a search for lower electronic states, 4 runs (84 to 95 atoms): 19 to 1,132 s each on 16 vCPUs (AMD EPYC, Intel Xeon).", "r²SCAN+rVV10 single point on a slab, with a search for lower electronic states, 2 runs (84 to 95 atoms): 89 to 112 s each on 16 vCPUs (AMD EPYC).", "optB88-vdW single point on a slab, with a search for lower electronic states, 2 runs (84 to 95 atoms): 42 to 57 s each on 16 vCPUs (AMD EPYC, Intel Xeon).", "RPBE single point on a slab, with a search for lower electronic states, 2 runs (84 to 95 atoms): 21 to 89 s each on 16 vCPUs (AMD EPYC, Intel Xeon).", "rev-vdW-DF2 force constants of an adsorbate by finite differences in the DFT code, 2 runs (95 atoms): 351 to 392 s each on 16 vCPUs (AMD EPYC)."]}